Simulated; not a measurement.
{"formula": "Li2SeO4·H2O", "space_group": "P2_1", "property": "Seebeck coefficient against doping and temperature", "of": {"carriers": "holes"}, "method": {"name": "Boltzmann equation at a constant relaxation time, on r²SCAN's bands with spin–orbit coupling", "program": "The DFT code and BoltzTraP2 26.3.1", "known_error": "In our only tests with gaps over 1 eV in r²SCAN, on three oxides and TiCoSb, whose gaps reach 2.2 eV, it fell short of all 14 measured coefficients, typically by a third. Our checks add no k-points between the lines that a note describes, so a value can occasionally be off by several times what they show, above all where many bands cross near an edge, as in a supercell."}, "notes": ["Each mass is that of one parabolic band with as many holes and the same conductivity or Seebeck coefficient.", "The values without an axis are for grains of all orientations side by side. In so low a symmetry the axes are the conductivity's principal ones, which are found anew at each doping and temperature.", "While one sign of carrier conducts, the coefficient depends on how the relaxation time changes with energy, and not on its length. The second set of values has scattering in proportion to the density of states, which in doped crystals missed measurements by more, nearly always falling short, and sometimes had the wrong sign.", "Doping only moves the Fermi level in the static crystal's bands, which is crude at 10²¹ per cm³. Phonon drag and polarons are left out, and whether the crystal can be so doped or so heated isn't calculated.", "The remaining notes are on the crystal's structure and ground state.", "The gap in r²SCAN is typically 20 to 30% too narrow, by our tests."], "caution": "Some of these results are doubtful; see the notes after them.", "values": {"net_doping_per_cm3": [1e+18, 1e+19, 1e+20, 1e+21], "seebeck_coefficient_microvolt_per_K": {"300 K": [825, 627, 428, 228], "600 K": [871, 673, 474, 275], "900 K": [915, 717, 519, 321]}, "seebeck_coefficient_with_scattering_by_density_of_states_microvolt_per_K": {"300 K": [823, 624, 426, 230], "600 K": [891, 693, 494, 297], "900 K": [962, 763, 565, 369]}, "seebeck_coefficient_by_axis_microvolt_per_K": {"best conducting": {"300 K": [804, 606, 407, 205], "600 K": [841, 643, 444, 244], "900 K": [943, 744, 546, 348]}, "second": {"300 K": [860, 662, 463, 263], "600 K": [898, 700, 501, 302], "900 K": [877, 679, 480, 282]}, "third": {"300 K": [847, 649, 450, 250], "600 K": [903, 704, 506, 308], "900 K": [941, 742, 544, 346]}}, "conductivity_over_relaxation_time_1e18_per_ohm_m_s": {"300 K": [0.0012, 0.012, 0.12, 1.1], "600 K": [0.00071, 0.0071, 0.071, 0.68], "900 K": [0.00055, 0.0055, 0.054, 0.53]}, "conductivity_over_relaxation_time_by_axis_1e18_per_ohm_m_s": {"best conducting": {"300 K": [0.0021, 0.021, 0.21, 1.9], "600 K": [0.001, 0.01, 0.1, 0.96], "900 K": [0.0007, 0.007, 0.07, 0.69]}, "second": {"300 K": [0.0011, 0.011, 0.11, 1.0], "600 K": [0.0008, 0.008, 0.08, 0.79], "900 K": [0.00068, 0.0068, 0.067, 0.64]}, "third": {"300 K": [0.00039, 0.0039, 0.039, 0.38], "600 K": [0.00029, 0.0029, 0.029, 0.28], "900 K": [0.00026, 0.0026, 0.026, 0.25]}}, "fermi_level_below_the_valence_band_top_eV": {"300 K": [-0.21, -0.15, -0.09, -0.03], "600 K": [-0.46, -0.34, -0.22, -0.09], "900 K": [-0.71, -0.54, -0.36, -0.17]}, "conductivity_mass_in_electron_masses": {"300 K": [24, 24, 24, 25], "600 K": [40, 40, 40, 42], "900 K": [52, 52, 52, 53]}, "seebeck_mass_in_electron_masses": {"300 K": [13, 13, 13, 12], "600 K": [9.3, 9.3, 9.3, 9.0], "900 K": [8.7, 8.7, 8.7, 8.7]}, "highest_power_factor_over_relaxation_time_1e10_W_per_m_K2_s": {"300 K": 5.8, "600 K": 5.1, "900 K": 5.5}, "doping_at_that_power_factor_per_cm3": {"300 K": 1e+21, "600 K": 1e+21, "900 K": 1e+21}, "seebeck_coefficient_at_that_power_factor_microvolt_per_K": {"300 K": 228, "600 K": 275, "900 K": 321}, "gap_of_these_bands_eV": 5.1}, "structure": {"cell": {"a": 5.588, "b": 4.98, "c": 8.411, "beta": 107.28}, "sites": [["Li", "2a", 0.0607, 0, 0.3975], ["Li", "2a", 0.1843, 0.5114, 0.003], ["H", "2a", 0.4574, 0.8762, 0.3215], ["H", "2a", 0.5086, 0.115, 0.4509], ["Se", "2a", 0.2175, 0.012, 0.7924], ["O", "2a", 0.0542, 0.1336, 0.6107], ["O", "2a", 0.109, 0.1399, 0.9379], ["O", "2a", 0.1795, 0.6835, 0.7894], ["O", "2a", 0.4085, 0.9549, 0.4133], ["O", "2a", 0.4884, 0.5957, 0.1738]], "relaxed_in": "r²SCAN", "starting_structure": "a measured one from the Crystallography Open Database"}, "ground_state": {"method": "r²SCAN", "program": "dft", "energy_above_hull_meV_per_atom": 2, "magnetic_order": "none"}, "notes_on_the_results": {"notes": ["The holes are so heavy that they may hop rather than move in bands, which the calculation assumes.", "The bands have a gap of 5.10 eV, against a gap of 5.10 eV without spin–orbit coupling.", "Within 0.3 eV of their top, the valence bands have maxima at the zone-boundary point k = (0.5, 0, −0.5) (one valley), at the zone-boundary point k = (0, 0.5, 0) (one valley, 0.02 eV lower), at a point near k = (0.5, 0.36, −0.5) (2 valleys, in one spin–orbit branch, 0.14 eV lower), at the zone-boundary point k = (0.5, 0.5, −0.5) (one valley, in one spin–orbit branch, 0.15 eV lower) and further off at other points. Here k is in the reciprocal axes of the conventional cell. Valleys with a barrier of under 15 meV between them count as one. Where the coupling parts the spins, a valley that is named for a point may lie beside it. Where two bands cross, the interpolation can make the crossing look like a valley.", "The sums count the calculated bands' states within 1.2 eV of the band edges, with BoltzTraP2's limit on the Fermi function's argument (fd._FD_XMAX) set to 60. For the second set, our script finds the mean squared velocity at each energy in bins of 0.005 meV, on up to eight randomly shifted k-meshes.", "BoltzTraP2 interpolated the bands from 399 k-points that symmetry leaves distinct, and misses further points near the edges by about 1 meV. The crystal's lattice planes lie up to 8.0 Å apart, so each k-point near a band edge was put on a line of 16 across the zone, at right angles to those planes. As a check, the sums were repeated with lines of half as many, and with a Fourier series that is smoother from one line to the next, each time with other random shifts. That changes the given tables of Seebeck coefficients and conductivities by 1% or less, with a coefficient's size taken as at least 86 μV/K and at most 500.", "The highest power factor is sought among the dopings of 10¹⁷ to 10²¹ per cm³ that give the coefficient the carriers' own sign, and leave the Fermi level within 0.5 eV of the gap. At 300, 600 and 900 K it is still rising at one of those limits."]}, "run_times": {"this_property": ["r²SCAN+SOC single point with band energies, 2 runs (20 atoms, 48 k-points): 36 s (bands at 63 k-points) and 55 s (bands at 73 k-points) on 16 vCPUs (Intel Xeon).", "r²SCAN+SOC single point with band energies, 2 runs (20 atoms, 48 k-points): 1.8 min (bands at 151 k-points) and 2.1 min (bands at 150 k-points) on 16 vCPUs (Intel Xeon).", "BoltzTraP2, band interpolation and Boltzmann transport, 3 runs (20 atoms, 28 bands): from 55 s to 72 s (both of those: 399 irreducible k-points) on 4 vCPUs (AMD EPYC), summing to 3.1 min.", "BoltzTraP2, band interpolation and search for valleys (20 atoms, 28 bands, 104 irreducible k-points): 3 s on 4 vCPUs (AMD EPYC).", "Together these used 1.7 vCPU-hours."]}}